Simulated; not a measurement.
{"formula": "Sc3In", "space_group": "P6_3/mmc", "property": "the elastic constants, and the bulk, shear and Young's moduli, in a hybrid", "method": {"name": "small strains in a hybrid, starting from the crystal as relaxed in r²SCAN0", "program": "dft", "run_in": "r²SCAN0", "in_general": "The crystal is strained slightly along each independent direction, in the hybrid that relaxed it and its own magnetic order. Each cell's atoms are relaxed on a coarse k-mesh, and r²SCAN's change of stress on a fine one corrects for that, except in a magnetic or correlated insulator, or where a strain nearly closes r²SCAN's gap. The moduli are Hill's means at 0 K. The DFT code relaxes the crystal and each strained cell's atoms, and gives the stresses. Our own scripts combine them and fit the constants.", "caveats": ["Those differ slightly, which adds to the error of any difference between the runs, and can by itself fail a check."]}, "caution": "Some of these results are doubtful; see the notes after them.", "values": {"bulk_modulus_in_GPa": null, "shear_modulus_in_GPa": null, "Young's_modulus_in_GPa": null}, "structure": {"cell": {"a": 6.389, "c": 5.226}, "sites": [["Sc", "6h", 0.8304, 0.6608, 0.25], ["In", "2c", "1/3", "2/3", 0.25]], "relaxed_in": "r²SCAN0", "starting_structure": "a measured one from the Crystallography Open Database"}, "notes_on_the_results": {"notes": ["There are no reliable elastic constants in r²SCAN0. A strained cell lies 2.1 meV per atom lower than it would if its stress were linear in the strain, so the stresses give no reliable elastic constants. That can happen where a strain lets an open shell's orbitals or spins settle into another state, or where the crystal is near an instability.", "A linear fit to the stresses all the same gives, in GPa, C₁₁ = 117, C₁₂ = 67.9, C₁₃ = 32.1, C₃₃ = 151, C₄₄ = 52.0 (atoms relaxed under strains of about 2%, x along a and y in the plane of a and b). Hill's mean of those gives a bulk modulus of 72.2 GPa and a shear modulus of 39.7 GPa. These numbers may be far off, and don't count as results."]}, "run_times": {"this_calculation": ["r²SCAN relaxation in a fixed cell for the elastic constants, 5 runs (8 atoms, 1,573 k-points, spin-polarised): from 60 s (3 steps) to 5.8 min (4 steps) on 16 vCPUs, summing to 13 min.", "r²SCAN0 relaxation in a fixed cell for the elastic constants, 5 runs (8 atoms, 80 k-points, spin-polarised): from 72 s (1 step) to 15 min (6 steps) on 16 vCPUs, summing to 29 min.", "r²SCAN single point for the elastic constants, 9 runs (8 atoms, spin-polarised): from 7 s (80 k-points) to 15 s (150 k-points) on 4 vCPUs (AMD EPYC), summing to 86 s.", "r²SCAN single point for the elastic constants, 5 runs (8 atoms, 1,573 k-points, spin-polarised): 26 s to 2.7 min each on 16 vCPUs, summing to 5.2 min.", "r²SCAN0 single point for the elastic constants, 4 runs (8 atoms, 150 k-points, spin-polarised): 96 s to 11 min each on 16 vCPUs (AMD EPYC), summing to 20 min.", "Together these used 18 vCPU-hours."]}}